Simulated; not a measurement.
{"title": "Later ligand exchange, on hydroxylated α-Al₂O₃(0001), with 15.3 bridging OH per nm²: first MoCl₅ binds at O–H and loses Cl as HCl; and in this step the grafted group loses Cl as HCl to another O–H", "sort": "later ligand exchange", "process": "Steps of this sort occur in a precursor's half-cycle of atomic layer deposition. These molecules and this surface are one of many combinations that were calculated for comparison, and need not be a working process.", "equation": "O–H* + O–MoCl₄* → (O)₂MoCl₃* + HCl", "notation": "A star marks what is bound to the surface. The atoms before a grafted atom count the surface's hydrogens that its ligands have taken, and it may be bonded to more.", "surface": "hydroxylated α-Al₂O₃(0001), with 15.3 bridging OH per nm², carrying the product of O–H* + MoCl₅ → O–MoCl₄* + HCl. Its Mo atom is bonded to one O of the face's own", "molecules": ["MoCl₅, molybdenum pentachloride", "HCl, hydrogen chloride"], "series": [{"series": "on several surfaces: first MoCl₅ binds at X–H and loses Cl as HCl; and in this step the grafted group loses Cl as HCl to another X–H", "what_changes": "the surface", "here": "hydroxylated α-Al₂O₃(0001), with 15.3 bridging OH per nm²"}, {"series": "on hydroxylated α-Al₂O₃(0001), with 15.3 bridging OH per nm²: first MCl₅ binds at O–H and loses Cl as HCl; and in this step the grafted group loses Cl as HCl to another O–H", "what_changes": "the central atom M", "here": "Mo"}, {"series": "on hydroxylated α-Al₂O₃(0001), with 15.3 bridging OH per nm²: first a precursor of Mo binds at O–H and loses Cl as HCl; and in this step the grafted group loses Cl as HCl to another O–H", "what_changes": "the rest of the precursor", "here": "MoCl₅"}, {"series": "on hydroxylated α-Al₂O₃(0001), with 15.3 bridging OH per nm²: MoCl₅ loses one Cl after another, the first as it arrives from the gas", "what_changes": "the number of ligands already lost", "here": 1}], "method": {"slab": "The slab was cut from the bulk crystal, with 4 Al–O₃–Al layers, of which the lowest is held. Each outer Al was replaced by three H. Its back is bare and relaxed. The cell has r²SCAN+rVV10's own lattice constants. For this record DFT relaxed all but the 35 held atoms of the slab's 158 (Al₄₉MoH₂₀O₈₄Cl₄), in a periodic cell of 12.58 by 12.58 Å at 120° (1.37 nm²) that is 22.5 Å high.", "dft": "Plane-wave PAW DFT in our DFT code, with a cutoff of 540 eV (around which the plane waves fade out), the Γ point alone, Gaussian smearing of 0.01 eV and a dipole correction. Each gas is one molecule in a box, at the same cutoff. Structures were converged on r²SCAN+rVV10's own forces, to 0.03 eV/Å unless a doubt says otherwise, by our optimiser, in which a learned potential only chooses the next point. Each energy is then a single point with a search for lower electronic states, magnetic ones included. The values in HSE06-D3(BJ), rev-vdW-DF2 and RPBE are such single points on r²SCAN+rVV10's structures, and not those methods' own minima or saddles. RPBE has no dispersion term, so can put a state that dispersion binds, as it does a large adsorbed molecule, far too high. The values on a finer k-mesh are single points on the same structures. VASP 6.6.1 repeated r²SCAN+rVV10's single points, with its own PAW datasets and a cutoff of 600 eV.", "search": "Paths were searched with the potential PET-MAD (PET-MAD-S 1.6, learned from r²SCAN without spin), with D3(BJ) added. From 27 choices of reacting atoms it relaxed 207 poses with the bonds half made, tried to climb from 30 of them to saddles, and drove the bonds from 20 other starts, and found 21 paths, repeats included. The choices were of these sorts: at an OH bonded to two Al, with that group's own hydrogen; at an OH bonded to two Al, with the proton of a neighbour, an OH bonded to two Al. A second learned potential made 153 further searches for saddles. The path that is given began as the second potential's proposal. 9 of the lowest paths were then tried in DFT. The record gives one that runs downhill from the gas if there is one, and otherwise the lowest, preferring those without side reactions. Each saddle has a negative curvature in DFT, and was followed down on both sides. A lower path, or another reaction altogether, may exist.", "zero_point_terms": "They are harmonic, from the vibrations of 10 atoms at and around the reacting bonds, with all the others held. Each is for r²SCAN+rVV10's own states, and needn't suit a method whose value is between others. ", "warnings": "The optimiser's points go through the program's interface for dynamics, which can warn of a trajectory's energy whenever the search jumps to an unrelated structure. A real change of electronic state at a given structure shows against its single point, and is then listed as a doubt."}, "known_errors": ["This sort of step missed our check against measurements. Against 4 measured apparent activation energies, of silanes with silica's OH and of water with Al–CH₃, with zero-point terms added, r²SCAN+rVV10 was off by 0.27 eV on average (31% of their mean size), and too low in 2. On the same structures the error was 0.26 eV (30%) in HSE06-D3(BJ), 0.28 eV (33%) in rev-vdW-DF2, 0.48 eV (56%) in RPBE. Of 5 differences over 0.3 eV between those cases, r²SCAN+rVV10 had the right sign in 3, and was off by 0.45 eV (55%) on average. One reference was measured in supercritical CO₂, and one is our slope through two measured rates. No barrier of a metal precursor, or on a nitride, was checked. As a rough test of energies, one molecule's ligand exchanges in r²SCAN+rVV10 released this share of a whole cycle's measured heat, which includes the film's condensation: 72% for Al₂O₃.", "In 97 random steps of this kind, searched with one potential, a second search with twice the tries found a path more than 0.1 eV lower, or one with no barrier, in 16, where barriers averaged 0.9 eV. Three slower ones hadn't ended, and neither search can find a mechanism that wasn't among its routes.", "On our structures, mostly of non-metals, VASP's single points repeated 133 of r²SCAN+rVV10's barriers to 0.008 eV on average (1% of their mean size), and 159 reaction energies to 0.012 eV (1%). A finer k-mesh moved such values by under 0.01 eV on average (under 1%), and by 0.17 eV at most.", "Energies are electronic ones, extrapolated to no smearing, with no zero-point, thermal or entropy terms and no spin–orbit coupling. They hold for this slab and coverage, and the slab's size wasn't varied for this case."], "doubts": ["Some of these results are doubtful; see the notes after them."], "reacting_bonds": {"site_and_mechanism": "at an OH bonded to two Al, with that group's own hydrogen", "bonds_to_form": ["H146–Cl156", "Mo154–O120"], "bonds_to_break": ["O120–H146"], "bonds_free_to_break_or_stay": ["Mo154–Cl156"]}, "outcome": "Two saddles were found on the path.", "values": [{"quantity": "barrier", "definition": "The energy of saddle 1 less that of the surface before the step. It's the path's largest rise from a minimum to a later saddle.", "eV": {"r²SCAN+rVV10": 0.89, "HSE06-D3(BJ)": 1.1, "rev-vdW-DF2": 0.85, "RPBE": 1.28, "r²SCAN+rVV10 on a finer k-mesh": 0.89, "r²SCAN+rVV10 in VASP": 0.87}, "agreement": "The slab's 3 methods with dispersion span 0.25 eV, or 28% of r²SCAN+rVV10's value.", "zero_point_term_to_add_eV": {"r²SCAN+rVV10": -0.05}}, {"quantity": "reverse barrier, with further reactions", "definition": "The energy of saddle 1 less that of the path's end. It's the largest such rise on the way back from the path's end. It isn't that of the equation as written, since other bonds have changed too (in the path's end, O132–H146 formed, and H146–Cl156 parted).", "eV": {"r²SCAN+rVV10": 1.1, "HSE06-D3(BJ)": 1.18, "rev-vdW-DF2": 1.1, "RPBE": 1.1, "r²SCAN+rVV10 on a finer k-mesh": 1.1, "r²SCAN+rVV10 in VASP": 1.11}, "agreement": "The slab's 3 methods with dispersion span 0.08 eV, or 7% of r²SCAN+rVV10's value.", "zero_point_term_to_add_eV": {"r²SCAN+rVV10": 0.01}}, {"quantity": "reaction energy", "definition": "The energy of the products apart less that of the surface before the step. It's negative where the step releases energy. The surface after was relaxed from this path's end, and may not be in its lowest form.", "eV": {"r²SCAN+rVV10": 0.56, "HSE06-D3(BJ)": 0.72, "rev-vdW-DF2": 0.49, "RPBE": 0.43, "r²SCAN+rVV10 on a finer k-mesh": 0.56, "r²SCAN+rVV10 in VASP": 0.54}, "agreement": "The slab's 3 methods with dispersion agree on the sign, and span 0.23 eV, or 41% of r²SCAN+rVV10's value. RPBE, without dispersion, has the same sign as r²SCAN+rVV10.", "zero_point_term_to_add_eV": {"r²SCAN+rVV10": -0.16}}, {"quantity": "reaction energy to the lowest product found", "definition": "The same equation's energy, to the lowest product of a separate search over sites and conformers, which a learned potential proposed and DFT relaxed. No path to that product was calculated. This case's series take this value. Its route or site, before it relaxed: with the Mo set on three O of the face's, in a search over the places beside its anchor. In it O120 is bonded to Mo154, Al106 and Al99; Mo154 is bonded to O120, O119, O131, Cl155, Cl156 and Cl158.", "eV": {"r²SCAN+rVV10": 0.37, "HSE06-D3(BJ)": 0.56, "rev-vdW-DF2": 0.33, "RPBE": 0.36, "r²SCAN+rVV10 on a finer k-mesh": 0.37, "r²SCAN+rVV10 in VASP": 0.36}, "agreement": "The slab's 3 methods with dispersion agree on the sign, and span 0.23 eV, or 62% of r²SCAN+rVV10's value. RPBE, without dispersion, has the same sign as r²SCAN+rVV10."}, {"quantity": "reaction energy before anything leaves, with further reactions", "definition": "The energy of the path's end less that of the surface before the step. It isn't that of the equation as written, since other bonds have changed too (in the path's end, O132–H146 formed, and H146–Cl156 parted).", "eV": {"r²SCAN+rVV10": -0.22, "HSE06-D3(BJ)": -0.08, "rev-vdW-DF2": -0.25, "RPBE": 0.18, "r²SCAN+rVV10 on a finer k-mesh": -0.22, "r²SCAN+rVV10 in VASP": -0.24}, "agreement": "The slab's 3 methods with dispersion agree on the sign, and span 0.17 eV, or 77% of r²SCAN+rVV10's value. RPBE, without dispersion, has the opposite sign to r²SCAN+rVV10.", "zero_point_term_to_add_eV": {"r²SCAN+rVV10": -0.06}}, {"quantity": "desorption energy of what leaves, with further reactions", "definition": "The energy of the products apart less that of the path's end. It includes the surface's relaxation afterwards, and no barrier to it was searched for. It isn't that of the equation as written, since other bonds have changed too (in the path's end, O132–H146 formed, and H146–Cl156 parted).", "eV": {"r²SCAN+rVV10": 0.78, "HSE06-D3(BJ)": 0.8, "rev-vdW-DF2": 0.74, "RPBE": 0.25, "r²SCAN+rVV10 on a finer k-mesh": 0.78, "r²SCAN+rVV10 in VASP": 0.78}, "agreement": "The slab's 3 methods with dispersion agree on the sign, and span 0.06 eV, or 8% of r²SCAN+rVV10's value. RPBE, without dispersion, has the same sign as r²SCAN+rVV10.", "zero_point_term_to_add_eV": {"r²SCAN+rVV10": -0.09}}], "rate_constants": {"about": "log₁₀ of rates in s⁻¹ over one saddle at one site, by harmonic transition-state theory. Each takes its method's energies, and r²SCAN+rVV10's quantum vibrations of the atoms that the zero-point terms cover, with those under 50 cm⁻¹ raised to that. The spread is that of the methods with dispersion. It isn't the whole error, since tunnelling, other paths, anharmonic motion and the other atoms' entropy are left out. None is given where a barrier is too low for the theory, or from a molecule that the method binds by under 3kT. They haven't been checked against measurements, and aren't rates of growth or etching.", "tables": [{"of": "From the surface before the step over saddle 1.", "rates": [{"celsius": 100, "log10_per_second": {"r²SCAN+rVV10": 0.7, "HSE06-D3(BJ)": -2.2, "rev-vdW-DF2": 1.2, "RPBE": -4.6}, "spread_in_decades": 3.4}, {"celsius": 200, "log10_per_second": {"r²SCAN+rVV10": 3.1, "HSE06-D3(BJ)": 0.7, "rev-vdW-DF2": 3.5, "RPBE": -1.1}, "spread_in_decades": 2.8}, {"celsius": 300, "log10_per_second": {"r²SCAN+rVV10": 4.6, "HSE06-D3(BJ)": 2.7, "rev-vdW-DF2": 4.9, "RPBE": 1.1}, "spread_in_decades": 2.2}, {"celsius": 400, "log10_per_second": {"r²SCAN+rVV10": 5.7, "HSE06-D3(BJ)": 4.0, "rev-vdW-DF2": 5.9, "RPBE": 2.7}, "spread_in_decades": 1.9}]}]}, "states": {"about": "All of these are r²SCAN+rVV10's, unless a key names another method. An atom's number is its place in the cell, and a bonded neighbour is any atom within about 1.3 times the sum of the covalent radii, which at a saddle can be a mere contact. Energies count from the surface before the step, with any arriving gas far away. An imaginary wavenumber is from DFT's curvature along a direction that the optimiser's model gave, so its size is a lower limit. Stiff vibrations are the harmonic ones above 1300 cm⁻¹, of the atoms around the reacting bonds alone. Atoms' moments are Hirshfeld's. A slab's gap and edges are those of the whole thin slab at its k-points, surface states and underside included, so they aren't the material's own. Where a molecule has no bound empty level, its LUMO is a state of its box. The dipole is the whole cell's, and is positive where its positive end is on top.", "in_order": [{"state": "the surface before the step", "is": "a minimum", "energy_eV": 0.0, "lengths_Å": {"H146–Cl156": 2.43, "Mo154–O120": 3.53, "O120–H146": 0.96, "Mo154–Cl156": 2.35}, "stiff_vibrations_per_cm": [3738], "bonded_neighbours_Å": {"O120": "H146 0.96, Al106 1.83, Al99 1.93", "H146": "O120 0.96", "Mo154": "O119 1.71, Cl155 2.32, Cl157 2.33, Cl158 2.33, Cl156 2.35", "Cl156": "Mo154 2.35"}, "bader_charges_e": {"O120": -1.46, "H146": 0.59, "Mo154": 2.22, "Cl156": -0.55}, "moments_muB": {"cell": 1.0, "Mo154": 0.82}, "gap_eV": {"r²SCAN+rVV10": 1.83, "HSE06-D3(BJ)": 3.01}, "band_edges_from_the_vacuum_eV": {"r²SCAN+rVV10": {"highest_filled": -6.22, "lowest_empty": -4.39}, "HSE06-D3(BJ)": {"highest_filled": -7.12, "lowest_empty": -4.11}}, "dipole_e_Å": -0.33}, {"state": "the path's start", "is": "a minimum", "energy_eV": 0.0, "lengths_Å": {"H146–Cl156": 3.3, "Mo154–O120": 3.53, "O120–H146": 0.96, "Mo154–Cl156": 2.31}}, {"state": "saddle 1", "is": "a saddle", "energy_eV": 0.89, "lengths_Å": {"H146–Cl156": 1.88, "Mo154–O120": 2.26, "O120–H146": 1.03, "Mo154–Cl156": 3.35}, "angles_deg": {"O120–H146–Cl156": 155, "Mo154–Cl156–H146": 46, "H146–O120–Mo154": 87, "Cl156–Mo154–O120": 57}, "imaginary_wavenumber_per_cm": 71, "stiff_vibrations_per_cm": [1306, 2510], "bonded_neighbours_Å": {"O120": "H146 1.03, Al106 1.96, Al99 2.11, Mo154 2.26", "H146": "O120 1.03", "Mo154": "O119 1.77, O120 2.26, O127 2.28, Cl155 2.27, Cl157 2.34, Cl158 2.34", "Cl156": "none"}, "bader_charges_e": {"O120": -1.44, "H146": 0.59, "Mo154": 2.29, "Cl156": -0.7}, "moments_muB": {"cell": 1.0, "Mo154": 0.82, "Cl155": 0.11}, "gap_eV": {"r²SCAN+rVV10": 1.13, "HSE06-D3(BJ)": 2.02}, "dipole_e_Å": -0.69, "other_bonds_since_the_reactants": "O127–Mo154 formed"}, {"state": "intermediate 1", "is": "a minimum", "energy_eV": 0.76, "lengths_Å": {"H146–Cl156": 1.97, "Mo154–O120": 2.1, "O120–H146": 1.03, "Mo154–Cl156": 4.09}, "other_bonds_since_the_reactants": "O127–Mo154 formed, and Al99–O120 parted"}, {"state": "saddle 2", "is": "a saddle", "energy_eV": 0.83, "lengths_Å": {"H146–Cl156": 1.55, "Mo154–O120": 2.02, "O120–H146": 1.27, "Mo154–Cl156": 3.78}, "angles_deg": {"O120–H146–Cl156": 174, "Mo154–Cl156–H146": 31, "H146–O120–Mo154": 101, "Cl156–Mo154–O120": 47}, "imaginary_wavenumber_per_cm": 673, "bonded_neighbours_Å": {"O120": "Al106 1.97, Mo154 2.02", "H146": "Cl156 1.55", "Mo154": "O119 1.79, O120 2.02, O127 2.23, Cl155 2.26, Cl158 2.36, Cl157 2.39", "Cl156": "H146 1.55"}, "bader_charges_e": {"O120": -1.32, "H146": 0.5, "Mo154": 2.35, "Cl156": -0.62}, "moments_muB": {"cell": 1.0, "Mo154": 0.79}, "gap_eV": {"r²SCAN+rVV10": 1.1, "HSE06-D3(BJ)": 2.34}, "dipole_e_Å": -0.77, "other_bonds_since_the_reactants": "O127–Mo154 formed, and Al99–O120 parted"}, {"state": "the path's end", "is": "a minimum", "energy_eV": -0.22, "lengths_Å": {"H146–Cl156": 1.69, "Mo154–O120": 1.96, "O120–H146": 3.19, "Mo154–Cl156": 5.38}, "stiff_vibrations_per_cm": [1642], "bonded_neighbours_Å": {"O120": "Al106 1.84, Al99 1.96, Mo154 1.96", "H146": "O132 1.10, Cl156 1.69", "Mo154": "O119 1.80, O120 1.96, O127 2.20, Cl155 2.27, Cl158 2.37, Cl157 2.39", "Cl156": "H146 1.69"}, "bader_charges_e": {"O120": -1.41, "H146": 0.59, "Mo154": 2.37, "Cl156": -0.71}, "moments_muB": {"cell": 1.0, "Mo154": 0.79}, "gap_eV": {"r²SCAN+rVV10": 1.03, "HSE06-D3(BJ)": 2.29}, "dipole_e_Å": -0.92, "other_bonds_since_the_reactants": "O127–Mo154 and O132–H146 formed"}, {"state": "the surface after the step", "is": "a minimum", "lengths_Å": {"Mo154–O120": 1.94}, "bonded_neighbours_Å": {"O120": "Al106 1.86, Al99 1.98, Mo154 1.94", "Mo154": "O119 1.80, O120 1.94, O127 2.18, Cl155 2.28, Cl158 2.39, Cl157 2.41"}, "bader_charges_e": {"O120": -1.38, "Mo154": 2.37}, "moments_muB": {"cell": 1.0, "Mo154": 0.79}, "gap_eV": {"r²SCAN+rVV10": 0.99, "HSE06-D3(BJ)": 2.25}, "band_edges_from_the_vacuum_eV": {"r²SCAN+rVV10": {"highest_filled": -5.74, "lowest_empty": -4.75}, "HSE06-D3(BJ)": {"highest_filled": -6.67, "lowest_empty": -4.42}}, "dipole_e_Å": -0.41, "other_bonds_since_the_reactants": "O127–Mo154 formed"}, {"state": "the leaving gas", "is": "a molecule of HCl", "lengths_Å": {"H146–Cl156": 1.28}, "stiff_vibrations_per_cm": [2970], "bonded_neighbours_Å": {"H146": "Cl156 1.28", "Cl156": "H146 1.28"}, "bader_charges_e": {"H146": 0.29, "Cl156": -0.29}, "homo_lumo_gap_eV": {"r²SCAN+rVV10": 7.77, "HSE06-D3(BJ)": 8.29}}]}, "structures": {"about": "Positions in Å of the reacting groups and the atoms that hold them, with the vacuum along +z. The slab is periodic in its plane, so two bonded atoms may be printed a cell apart. The minima and saddles are r²SCAN+rVV10's.", "the path's start": "Al99 -3.60 11.43 11.41; Al106 -6.31 10.92 11.73; O119 -2.84 8.50 13.25; O120 -4.77 10.44 12.59; O127 -2.19 10.92 12.57; O132 -6.72 12.45 12.62; H146 -4.65 10.71 13.50; Mo154 -2.94 8.57 14.95; Cl155 -2.57 6.37 15.62; Cl156 -5.14 8.20 15.59; Cl157 -0.78 9.00 15.71; Cl158 -3.39 10.80 15.55", "saddle 1": "Al99 -3.60 11.46 11.38; Al106 -6.33 10.89 11.70; O119 -2.91 8.52 12.87; O120 -4.77 10.46 12.82; O127 -2.21 10.84 12.66; O132 -6.70 12.44 12.56; H146 -5.27 10.82 13.65; Mo154 -3.25 9.58 14.24; Cl155 -4.34 8.02 15.49; Cl156 -6.26 10.67 15.23; Cl157 -1.30 9.00 15.39; Cl158 -3.06 11.65 15.32", "saddle 2": "Al99 -3.55 11.50 11.26; Al106 -6.30 10.88 11.78; O119 -2.95 8.51 12.84; O120 -4.95 10.39 13.13; O127 -2.27 10.86 12.60; O132 -6.70 12.45 12.56; H146 -5.73 10.66 14.09; Mo154 -3.35 9.66 14.14; Cl155 -4.53 8.32 15.52; Cl156 -6.78 10.85 15.22; Cl157 -1.36 9.16 15.36; Cl158 -3.27 11.72 15.30", "the path's end": "Al99 -3.60 11.45 11.36; Al106 -6.24 10.84 11.74; O119 -2.96 8.51 12.84; O120 -4.70 10.49 12.67; O127 -2.20 10.87 12.62; O132 -6.58 12.46 12.64; H146 -6.96 12.51 13.67; Mo154 -3.48 9.76 14.02; Cl155 -5.08 8.86 15.35; Cl156 -7.76 12.82 15.13; Cl157 -1.68 9.05 15.44; Cl158 -3.35 11.80 15.23"}, "notes_on_the_results": {"doubts": ["By the path's end, O132–H146 formed, and H146–Cl156 parted too. The equation doesn't show that, and the energies include it."]}, "run_times": ["search for the lowest product with the learned potential PET-MAD and D3(BJ), 2 runs (158 to 160 atoms): 370 to 629 s each on 16 vCPUs (AMD EPYC).", "first guesses at the step's saddles with the learned potential PET-MAD and D3(BJ), 2 runs (158 to 160 atoms): 300 to 536 s each on 16 vCPUs (AMD EPYC, Intel Xeon).", "relaxations with a learned potential, and not DFT, 2 runs (156 to 158 atoms): 9 to 53 s each on one shared H100.", "checks of the proposed structures with the learned potential PET-MAD and D3(BJ), 3 runs (158 to 160 atoms): 31 to 195 s each on 8 vCPUs (AMD EPYC).", "r²SCAN+rVV10 relaxation in our DFT code, with the learned potential PET-MAD choosing the steps, 11 runs (154 to 158 atoms): 35 to 507 s each on 16 vCPUs (AMD EPYC, Intel Xeon).", "r²SCAN+rVV10 single point in our DFT code, with a search for lower electronic states, 18 runs (154 to 158 atoms): 46 to 287 s each on 16 vCPUs (AMD EPYC, Intel Xeon).", "r²SCAN+rVV10 relaxation of a molecule in our DFT code, with the learned potential PET-MAD choosing the steps, 2 runs (2 to 6 atoms): 26 to 64 s each on 8 vCPUs (AMD EPYC).", "r²SCAN+rVV10 single point of a molecule in our DFT code, with a search for lower electronic states, 3 runs (2 to 6 atoms): 16 to 55 s each on 8 vCPUs (AMD EPYC).", "relaxations with the learned potential PET-MAD and D3(BJ), 2 runs (156 to 158 atoms): 99 to 290 s each on 16 vCPUs (Intel Xeon).", "search for the step's paths with the learned potential PET-MAD and D3(BJ) (158 atoms): 4,474 s on 16 vCPUs (Intel Xeon).", "searches for saddles and their ends with a learned potential, and not DFT, 3 runs (158 atoms): 19 to 185 s each on one shared H100.", "r²SCAN+rVV10 search for saddles and their ends in our DFT code, with the learned potential PET-MAD choosing the steps (158 atoms): 3,501 s on 16 vCPUs (AMD EPYC).", "rev-vdW-DF2 single point in our DFT code, with a search for lower electronic states, 2 runs (156 to 158 atoms): 81 to 99 s each on 16 vCPUs (AMD EPYC, Intel Xeon).", "RPBE single point in our DFT code, with a search for lower electronic states, 2 runs (156 to 158 atoms): 44 to 162 s each on 16 vCPUs (AMD EPYC, Intel Xeon).", "HSE06-D3(BJ) single point in our DFT code, with a search for lower electronic states (156 atoms): 23 s on one H100.", "rev-vdW-DF2 single point of a molecule in our DFT code, with a search for lower electronic states (2 atoms): 13 s on 8 vCPUs (AMD EPYC).", "RPBE single point of a molecule in our DFT code, with a search for lower electronic states (2 atoms): 8 s on 8 vCPUs (AMD EPYC).", "HSE06-D3(BJ) single point of a molecule in our DFT code, with a search for lower electronic states (2 atoms): 13 s on 8 vCPUs (AMD EPYC).", "HSE06-D3(BJ) single point in our DFT code, with a search for lower electronic states (158 atoms): 17 s on one H200.", "rev-vdW-DF2 single points on 4 structures in our DFT code, with a search for lower electronic states (158 atoms): 394 s on 16 vCPUs (AMD EPYC).", "RPBE single points on 4 structures in our DFT code, with a search for lower electronic states (158 atoms): 240 s on 16 vCPUs (AMD EPYC).", "HSE06-D3(BJ) single points on 4 structures in our DFT code, with a search for lower electronic states (158 atoms): 58 s on one H200.", "r²SCAN+rVV10 single points on 4 structures in our DFT code, with a search for lower electronic states (158 atoms): 1,167 s on 16 vCPUs (AMD EPYC).", "r²SCAN+rVV10 force constants by finite differences in our DFT code, 5 runs (156 to 158 atoms): 800 to 1,280 s each on 16 vCPUs (AMD EPYC, Intel Xeon).", "r²SCAN+rVV10 force constants by finite differences in our DFT code (2 atoms): 24 s on 8 vCPUs (AMD EPYC)."]}